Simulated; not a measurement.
{"formula": "Ca2CoZrO6", "space_group": "P2_1/c", "property": "infrared spectrum", "method": {"name": "r²SCAN+U (U = 2.3 eV on Co), from the harmonic vibrations at Γ and the Born charges, with those charges from Berry phases, and with the electronic permittivity in PBEsol+U (U = 3.32 eV on Co)", "program": "dft", "known_error": "In our tests of r²SCAN on 200 measured infrared and Raman lines of 41 crystals, half of the frequencies were within 1.6% and nine in ten within 7%, soft ones worst, but no intensity was compared with a measurement; none of those tests was on a magnet."}, "notes": ["By symmetry, the optical modes are 12Ag + 12Bg, seen in Raman spectra alone; and 17Au + 16Bu, seen in infrared spectra alone.", "Only a few kinds of bond are examined in naming a mode's motion, so it may also stretch others.", "The magnetic order has less symmetry than the atoms, and the modes are averaged over its domains, so any splitting that it causes is left out.", "The lines are at their harmonic, transverse frequencies. Stability away from Γ wasn't calculated. Intensities are areas, averaged over directions and for a mole of the formula as it's written. A relative one has the largest as 100, and is null where symmetry forbids the line. Brackets give the direction of the field that is absorbed. Only the main shares of the kinetic energy are given.", "The remaining notes are on the crystal's structure and ground state.", "In our tests on oxides, the gap in r²SCAN with a U missed measured ones by 0.5 eV on average, and was about as often too wide as too narrow.", "r²SCAN+U can choose the wrong magnetic order, or give one to a crystal that really has none."], "caution": "Some of these results are doubtful; see the notes after them.", "values": {"infrared_active_lines": 33, "strongest_line_cm-1": 549, "its_intensity_km_per_mol": 2023, "total_intensity_km_per_mol": 13648, "highest_polar_longitudinal_frequency_cm-1": 703, "lines": [{"frequency_cm-1": 117, "symmetry": "Au (∥ b)", "relative_intensity": 0, "raman_active": false, "kinetic_energy": "Zr 43%, Ca 30%, O 18%"}, {"frequency_cm-1": 129, "symmetry": "Bu (⊥ b)", "relative_intensity": 0, "raman_active": false, "kinetic_energy": "Zr 54%, Ca 29%"}, {"frequency_cm-1": 151, "symmetry": "Ag", "relative_intensity": null, "raman_active": true, "kinetic_energy": "O 73%, Ca 27%"}, {"frequency_cm-1": 153, "symmetry": "Au (∥ b)", "relative_intensity": 0, "raman_active": false, "kinetic_energy": "Ca 76%"}, {"frequency_cm-1": 166, "symmetry": "Ag", "relative_intensity": null, "raman_active": true, "kinetic_energy": "Ca 82%, O 18%"}, {"frequency_cm-1": 169, "symmetry": "Bu (⊥ b)", "relative_intensity": 11, "raman_active": false, "kinetic_energy": "Ca 39%, O 38%, Co 22%"}, {"frequency_cm-1": 177, "symmetry": "Bg", "relative_intensity": null, "raman_active": true, "kinetic_energy": "Ca 70%, O 30%"}, {"frequency_cm-1": 188, "symmetry": "Au (∥ b)", "relative_intensity": 3, "raman_active": false, "kinetic_energy": "Ca 53%, O 21%, Co 21%"}, {"frequency_cm-1": 192, "symmetry": "Bg", "relative_intensity": null, "raman_active": true, "kinetic_energy": "O 78%, Ca 22%"}, {"frequency_cm-1": 198, "symmetry": "Ag", "relative_intensity": null, "raman_active": true, "kinetic_energy": "Ca 87%"}, {"frequency_cm-1": 198, "symmetry": "Au (∥ b)", "relative_intensity": 0, "raman_active": false, "kinetic_energy": "Zr 69%, Co 20%"}, {"frequency_cm-1": 198, "symmetry": "Bg", "relative_intensity": null, "raman_active": true, "kinetic_energy": "O 95%"}, {"frequency_cm-1": 200, "symmetry": "Bu (⊥ b)", "relative_intensity": 10, "raman_active": false, "kinetic_energy": "Ca 63%"}, {"frequency_cm-1": 214, "symmetry": "Bu (⊥ b)", "relative_intensity": 14, "raman_active": false, "kinetic_energy": "Ca 61%, O 22%"}, {"frequency_cm-1": 221, "symmetry": "Bg", "relative_intensity": null, "raman_active": true, "kinetic_energy": "Ca 86%"}, {"frequency_cm-1": 223, "symmetry": "Au (∥ b)", "relative_intensity": 20, "raman_active": false, "kinetic_energy": "Ca 52%, O 27%"}, {"frequency_cm-1": 226, "symmetry": "Bg", "relative_intensity": null, "raman_active": true, "kinetic_energy": "Ca 90%"}, {"frequency_cm-1": 248, "symmetry": "Ag", "relative_intensity": null, "raman_active": true, "kinetic_energy": "Ca 75%, O 25%"}, {"frequency_cm-1": 254, "symmetry": "Au (∥ b)", "relative_intensity": 7, "raman_active": false, "kinetic_energy": "Co 33%, O 33%, Zr 22%"}, {"frequency_cm-1": 266, "symmetry": "Bu (⊥ b)", "relative_intensity": 67, "raman_active": false, "kinetic_energy": "Zr 60%, O 33%"}, {"frequency_cm-1": 270, "symmetry": "Ag", "relative_intensity": null, "raman_active": true, "kinetic_energy": "O 87%"}, {"frequency_cm-1": 273, "symmetry": "Bu (⊥ b)", "relative_intensity": 56, "raman_active": false, "kinetic_energy": "Zr 50%, O 36%"}, {"frequency_cm-1": 275, "symmetry": "Au (∥ b)", "relative_intensity": 41, "raman_active": false, "kinetic_energy": "O 50%, Zr 41%"}, {"frequency_cm-1": 287, "symmetry": "Au (∥ b)", "relative_intensity": 2, "raman_active": false, "kinetic_energy": "O 64%, Zr 23%"}, {"frequency_cm-1": 297, "symmetry": "Ag", "relative_intensity": null, "raman_active": true, "kinetic_energy": "O 89%"}, {"frequency_cm-1": 299, "symmetry": "Bu (⊥ b)", "relative_intensity": 10, "raman_active": false, "kinetic_energy": "O 45%, Ca 29%, Zr 25%"}, {"frequency_cm-1": 313, "symmetry": "Au (∥ b)", "relative_intensity": 0, "raman_active": false, "kinetic_energy": "O 84%"}, {"frequency_cm-1": 316, "symmetry": "Bg", "relative_intensity": null, "raman_active": true, "kinetic_energy": "O 82%, Ca 18%"}, {"frequency_cm-1": 325, "symmetry": "Au (∥ b)", "relative_intensity": 9, "raman_active": false, "kinetic_energy": "O 51%, Ca 26%, Zr 16%"}, {"frequency_cm-1": 330, "symmetry": "Bu (⊥ b)", "relative_intensity": 2, "raman_active": false, "kinetic_energy": "O 78%"}, {"frequency_cm-1": 336, "symmetry": "Bu (⊥ b)", "relative_intensity": 8, "raman_active": false, "kinetic_energy": "O 79%"}, {"frequency_cm-1": 353, "symmetry": "Ag", "relative_intensity": null, "raman_active": true, "kinetic_energy": "O 96%"}, {"frequency_cm-1": 356, "symmetry": "Au (∥ b)", "relative_intensity": 11, "raman_active": false, "kinetic_energy": "O 84%"}, {"frequency_cm-1": 364, "symmetry": "Bg", "relative_intensity": null, "raman_active": true, "kinetic_energy": "O 96%"}, {"frequency_cm-1": 388, "symmetry": "Bu (⊥ b)", "relative_intensity": 1, "raman_active": false, "kinetic_energy": "O 90%"}, {"frequency_cm-1": 418, "symmetry": "Bu (⊥ b)", "relative_intensity": 33, "raman_active": false, "kinetic_energy": "Co 62%, O 33%"}, {"frequency_cm-1": 424, "symmetry": "Au (∥ b)", "relative_intensity": 28, "raman_active": false, "kinetic_energy": "Co 63%, O 32%"}, {"frequency_cm-1": 433, "symmetry": "Bg", "relative_intensity": null, "raman_active": true, "kinetic_energy": "O 99%"}, {"frequency_cm-1": 436, "symmetry": "Bu (⊥ b)", "relative_intensity": 41, "raman_active": false, "kinetic_energy": "Co 59%, O 36%"}, {"frequency_cm-1": 438, "symmetry": "Ag", "relative_intensity": null, "raman_active": true, "kinetic_energy": "O 100%"}, {"frequency_cm-1": 439, "symmetry": "Ag", "relative_intensity": null, "raman_active": true, "kinetic_energy": "O 100%"}, {"frequency_cm-1": 450, "symmetry": "Bu (⊥ b)", "relative_intensity": 0, "raman_active": false, "kinetic_energy": "O 51%, Co 37%"}, {"frequency_cm-1": 459, "symmetry": "Au (∥ b)", "relative_intensity": 3, "raman_active": false, "kinetic_energy": "O 54%, Co 37%"}, {"frequency_cm-1": 470, "symmetry": "Bg", "relative_intensity": null, "raman_active": true, "kinetic_energy": "O 99%"}, {"frequency_cm-1": 488, "symmetry": "Au (∥ b)", "relative_intensity": 3, "raman_active": false, "kinetic_energy": "O 78%"}, {"frequency_cm-1": 523, "symmetry": "Ag", "relative_intensity": null, "raman_active": true, "kinetic_energy": "O 100%", "motion": "stretches Co–O"}, {"frequency_cm-1": 528, "symmetry": "Bu (⊥ b)", "relative_intensity": 4, "raman_active": false, "kinetic_energy": "O 89%", "motion": "stretches Co–O"}, {"frequency_cm-1": 535, "symmetry": "Au (∥ b)", "relative_intensity": 82, "raman_active": false, "kinetic_energy": "O 93%", "motion": "stretches Co–O"}, {"frequency_cm-1": 540, "symmetry": "Ag", "relative_intensity": null, "raman_active": true, "kinetic_energy": "O 100%", "motion": "stretches Co–O"}, {"frequency_cm-1": 541, "symmetry": "Au (∥ b)", "relative_intensity": 5, "raman_active": false, "kinetic_energy": "O 81%, Co 19%", "motion": "stretches Co–O"}, {"frequency_cm-1": 544, "symmetry": "Bg", "relative_intensity": null, "raman_active": true, "kinetic_energy": "O 100%", "motion": "stretches Co–O"}, {"frequency_cm-1": 549, "symmetry": "Bu (⊥ b)", "relative_intensity": 100, "raman_active": false, "kinetic_energy": "O 94%", "motion": "stretches Co–O"}, {"frequency_cm-1": 549, "symmetry": "Au (∥ b)", "relative_intensity": 14, "raman_active": false, "kinetic_energy": "O 86%", "motion": "stretches Co–O"}, {"frequency_cm-1": 555, "symmetry": "Bu (⊥ b)", "relative_intensity": 86, "raman_active": false, "kinetic_energy": "O 96%", "motion": "stretches Co–O"}, {"frequency_cm-1": 712, "symmetry": "Bg", "relative_intensity": null, "raman_active": true, "kinetic_energy": "O 98%", "motion": "stretches Co–O"}, {"frequency_cm-1": 738, "symmetry": "Bg", "relative_intensity": null, "raman_active": true, "kinetic_energy": "O 100%", "motion": "stretches Co–O"}, {"frequency_cm-1": 765, "symmetry": "Ag", "relative_intensity": null, "raman_active": true, "kinetic_energy": "O 100%", "motion": "stretches Co–O"}]}, "structure": {"cell": {"a": 5.41, "b": 5.489, "c": 9.36, "beta": 124.81}, "sites": [["Ca", "4e", 0.2377, 0.0439, 0.7483], ["Co", "2a", 0, 0, 0], ["Zr", "2d", 0.5, 0, 0.5], ["O", "4e", 0.1525, 0.2208, 0.4578], ["O", "4e", 0.2355, 0.6984, 0.4574], ["O", "4e", 0.3186, 0.0214, 0.2374]], "relaxed_in": "r²SCAN+U (U = 2.3 eV on Co)", "starting_structure": "a guess, made by putting other elements into a known structure and scaling its cell"}, "ground_state": {"method": "r²SCAN+U", "program": "dft", "energy_above_hull_meV_per_atom": 65, "magnetic_order": "antiferromagnetic"}, "notes_on_the_results": {"notes": ["HSE06 gave no electronic permittivity. The electrons did not reach self-consistency. So PBEsol stood in for HSE06, with a U of 3.32 eV on Co. In our tests PBEsol+U's value was 8 to 34% above HSE06's in seven magnets, and 81% in one with a narrow gap, so it doesn't compare well with another crystal's in HSE06.", "The second strongest line, at 555 cm⁻¹, is 86% as strong as the strongest, so a small error could make them change places.", "The Born charges, as means over directions and each element's atoms, are 2.43 for Ca, 4.14 for Co, 6.97 for Zr and −2.66 for O. A line's dipole needn't follow from the mean Born charges, since their principal values run from −4.84 to −1.48 for O."]}, "run_times": {"this_property": ["r²SCAN+U finite-difference Γ-point phonons with their ground state (20 atoms, 64 k-points, spin-polarised): 19 min on 16 vCPUs (Intel Xeon).", "r²SCAN+U single point with Berry-phase polarisation, 61 runs (20 atoms, 144 k-points, spin-polarised): 42 s to 2.1 min each on 16 vCPUs (Intel Xeon), summing to 80 min.", "HSE06 single point, with its SCF unconverged, 2 runs (20 atoms, 24 k-points, spin-polarised): 2.3 to 3.5 min each on 16 vCPUs (Intel Xeon).", "PBEsol+U single point, 4 runs (20 atoms, spin-polarised): from 16 s (24 k-points, light settings) to 38 s (36 k-points) on 4 vCPUs (Intel Xeon), summing to 1.7 min.", "PBEsol+U single point (20 atoms, 180 k-points, spin-polarised): 32 s on 16 vCPUs (Intel Xeon).", "PBEsol+U search for the lowest filling of the orbitals, 2 runs (20 atoms, 12 k-points, spin-polarised, light settings): 20 s to 2.6 min each on 4 vCPUs (Intel Xeon).", "PBEsol+U single point with band energies, 3 runs (20 atoms, 180 k-points, spin-polarised): from 39 s (bands at 45 k-points) to 64 s (bands at 156 k-points) on 16 vCPUs (Intel Xeon), summing to 2.5 min.", "PBEsol+U DFPT permittivity and Born charges with their ground state (20 atoms, 96 k-points, further k-points of its own for the field's response, spin-polarised): 12 min on 16 vCPUs (Intel Xeon).", "Together these used 32 vCPU-hours."]}}